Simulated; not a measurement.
{"title": "The residual resistivity of Al2Ca (C15) with vacancies on sites of Ca, 5.9 for each 100 of all its sites, which is 18% of its Ca sites", "composition, at.%": {"Ca": 29.2, "Al": 70.8}, "the perfect crystal": "Al2Ca (C15), Fd-3m (227)", "series": ["The residual resistivity of Al2Ca (C15) with vacancies on sites of Ca", "The residual resistivity of Al2Ca (C15) with defects, about 6 for each 100 of all the crystal's sites", "The residual resistivity of aluminides with vacancies on sites of the other element, about 6 for each 100 of all the crystal's sites"], "method": "The Kubo–Greenwood formula, summed by our own script on the levels and velocities of plane-wave PAW DFT in VASP 6.6.1, in r²SCAN, PBEsol and LDA, all on structures that PBEsol relaxed at 400 eV on 2×2×2 k-points. Each method has one self-consistent run on each cell, on 8 other inequivalent k-points, at 400 eV, with a Gaussian smearing of 0.1 eV and the PBE PAW datasets Al and Ca_sv. The runs have no spin, and no moments were tried. A periodic cell conducts perfectly by itself, so each one's conductivity, as a mean over directions, was summed with an added scattering rate η of 0.1 to 0.5 eV (a Lorentzian's half width), and fitted to 1/(ρ + aη) + cη. The result is the cells' mean ρ, and the extrapolation is our own. The atoms are at rest, so it leaves out phonons, as well as grain boundaries, surfaces, spin–orbit coupling and localisation beyond the cell.", "structures found by": "Three supercells of different shapes each had 68 Ca and 136 Al sites. In each, 12 random Ca atoms were taken out. Each cell was shaken and relaxed on the learned potential PET-MAD, and PBEsol then relaxed its atoms and its cell. The disorder is frozen in, and wasn't annealed. We didn't calculate whether the crystal would hold so much, or would hold it in this form, so a real film may instead have other defects, clusters or a second phase.", "our tests": "We compared about 680 of our results with about 3 defects for each 100 sites, in PBEsol, with the dilute limit by another method and program, which they needn't match exactly. In hosts with ample carriers, about 530 defects with no spin gave a median of 0.99 times that limit, with four fifths between 0.78 and 1.22 times, and all between 0.3 and 2.5. Another 70 weak scatterers, whose limit is under 5 µΩ·cm, gave 0.8 to 2.3 times, and 34 that were run with spin 0.2 to 1.9. In semimetals and other hosts with few carriers, 46 gave 0.1 to 3.3 times. That leaves out the cases that we call unresolved and ten whose guests lay in another place, and no larger amount was compared. The functionals share these errors, so their spread is no bound on them.", "lab check": "This method narrowly passed its lab check on crystals. r²SCAN (or PBEsol, for three with moments) was off by a factor of 1.32 on average, where our limit for passing is 1.35, against the measured residual resistivities of 21 crystals with 2 to 26% of vacancies or solutes. It gave 0.6 to 1.3 times the measured value, but 3.5 times for one nitride whose perfect crystal is unstable. It put in the right order all ten pairs that differ only in amount, and whose measured values differ by over 20%. None had interstitials or exchanged atoms, and none was of NiAl, TiN, Ru, Mo, Rh or Ir.", "doubts": ["Some of these results are doubtful; see the notes after them."], "results": {"r²SCAN": {"the residual resistivity, in µΩ·cm": 21.9, "the same from each cell alone, µΩ·cm": [22.2, 22.8, 20.8], "the same from η of 0.2 to 0.6 eV, µΩ·cm": 23.6, "the same for the perfect crystal, which should give zero, µΩ·cm": 1.8, "states at the Fermi level, per eV and atom": 0.54, "the perfect crystal's states there": 0.38}, "PBEsol": {"the residual resistivity, in µΩ·cm": 20.8, "the same from each cell alone, µΩ·cm": [20.8, 22.1, 19.4], "the same from η of 0.2 to 0.6 eV, µΩ·cm": 22.5, "the same for the perfect crystal, which should give zero, µΩ·cm": 2.1, "states at the Fermi level, per eV and atom": 0.59, "the perfect crystal's states there": 0.42}, "LDA": {"the residual resistivity, in µΩ·cm": 21.0, "the same from each cell alone, µΩ·cm": [21.0, 22.3, 19.6], "the same from η of 0.2 to 0.6 eV, µΩ·cm": 22.7, "the same for the perfect crystal, which should give zero, µΩ·cm": 2.2, "states at the Fermi level, per eV and atom": 0.59, "the perfect crystal's states there": 0.43}}, "the methods' range, as % of their mean": 5, "the resistivity over the number of defects for each 100 of all the sites, µΩ·cm": {"r²SCAN": 3.7, "PBEsol": 3.5, "LDA": 3.6}, "each element's rough share of the states at the Fermi level within the atoms' spheres, in r²SCAN, %": {"Ca": 39, "Al": 61}, "the relaxed cells, in PBEsol": {"density, g/cm³": 2.35, "the perfect crystal's density, g/cm³": 2.49, "swelling over the perfect crystal with as many sites, % by volume (unsure by 0.5 points or more)": -1.8, "the largest principal strain of any cell against the perfect crystal, at equal volumes, % (unsure by up to 2 points)": 0.3, "rms move of the atoms from their sites, Å": 0.07, "shortest and typical distance from an atom of the first element to the nearest of the second, Å": {"Ca–Ca": [3.4, 3.46], "Ca–Al": [3.15, 3.2], "Al–Al": [2.69, 2.77]}}, "the first cell": {"vectors, Å": [[3.939, -11.836, 7.885], [-11.83, -7.898, -3.946], [7.904, -7.91, -15.812]], "atoms, Å": [["Al", 1.0, -14.81, -14.77], ["Al", 0.96, -12.78, -12.9], ["Al", 2.99, -14.82, -12.83], ["Al", 2.95, -12.84, -14.79], ["Al", 4.92, -10.91, -14.82], ["Al", 4.92, -8.92, -12.82], ["Al", 6.88, -10.89, -12.84], ["Al", 6.88, -8.93, -14.83], ["Al", 1.0, -18.76, -10.85], ["Al", 0.99, -16.78, -8.91], ["Al", 2.95, -18.76, -8.9], ["Al", 2.96, -16.73, -10.82], ["Al", 4.92, -14.81, -10.86], ["Al", 4.95, -12.82, -8.94], ["Al", 6.89, -14.84, -8.92], ["Al", 6.9, -12.82, -10.88], ["Al", -2.93, -18.77, -14.79], ["Al", -2.9, -16.77, -12.84], ["Al", -0.94, -18.76, -12.82], ["Al", -0.94, -16.78, -14.78], ["Al", 0.98, -22.7, -6.91], ["Al", 0.99, -20.71, -4.96], ["Al", -1.01, -10.86, -12.86], ["Al", 2.97, -20.74, -6.95], ["Al", 4.94, -18.77, -6.94], ["Al", 4.96, -16.81, -4.95], ["Al", 6.95, -18.76, -4.92], ["Al", 6.92, -16.84, -6.92], ["Al", 8.87, -14.84, -6.93], ["Al", -2.97, -20.73, -8.9], ["Al", -0.97, -22.71, -8.89], ["Al", -0.96, -20.76, -10.87], ["Al", -2.91, -14.79, -10.88], ["Al", -2.91, -12.8, -8.87], ["Al", -0.96, -14.79, -8.9], ["Al", -1.0, -12.81, -10.88], ["Al", 0.97, -10.87, -10.86], ["Al", 1.01, -8.9, -8.9], ["Al", 3.0, -10.86, -8.9], ["Al", 3.0, -8.9, -10.83], ["Al", 4.93, -6.89, -10.8], ["Al", -6.93, -12.79, -12.83], ["Al", -4.9, -14.8, -12.83], ["Al", -4.93, -12.8, -14.76], ["Al", -2.94, -18.71, -6.96], ["Al", -2.96, -16.74, -4.98], ["Al", -0.96, -18.7, -4.99], ["Al", -0.96, -16.76, -6.97], ["Al", 1.03, -14.78, -6.99], ["Al", 0.96, -12.83, -4.96], ["Al", 2.93, -14.77, -4.98], ["Al", 2.97, -12.85, -6.99], ["Al", 4.97, -10.85, -6.96], ["Al", 4.98, -8.86, -4.92], ["Al", -4.94, -18.74, -8.91], ["Al", -4.9, -16.76, -10.88], ["Al", 0.98, -18.73, -3.02], ["Al", 0.97, -16.77, -1.03], ["Al", -0.97, -6.9, -8.92], ["Al", 2.96, -16.77, -3.02], ["Al", 4.91, -14.8, -3.01], ["Al", 4.93, -12.82, -1.03], ["Al", 6.88, -14.76, -1.03], ["Al", 6.87, -12.82, -3.02], ["Al", -2.9, -10.85, -6.92], ["Al", -2.92, -8.89, -4.96], ["Al", -1.01, -10.92, -4.96], ["Al", -0.96, -8.88, -6.96], ["Al", 1.02, -6.9, -6.93], ["Al", 1.01, -4.96, -4.94], ["Al", 2.98, -6.91, -4.93], ["Al", 2.96, -4.92, -6.93], ["Al", -6.96, -10.79, -10.87], ["Al", -2.95, -20.74, -0.98], ["Al", -4.91, -10.85, -8.86], ["Al", -0.98, -20.74, -2.97], ["Al", -2.96, -14.81, -3.0], ["Al", -2.96, -12.84, -0.99], ["Al", -1.01, -14.82, -1.02], ["Al", -1.01, -12.85, -2.98], ["Al", 0.96, -10.88, -2.97], ["Al", 0.97, -8.91, -1.03], ["Al", 2.98, -10.86, -1.03], ["Al", 2.99, -8.89, -2.96], ["Al", -6.87, -14.81, -6.91], ["Al", -6.89, -12.83, -4.97], ["Al", -4.9, -14.79, -4.97], ["Al", -4.89, -12.81, -6.9], ["Al", -2.95, -18.76, 0.97], ["Al", -2.97, -16.77, 2.96], ["Al", -4.93, -6.92, -4.93], ["Al", -1.0, -16.78, 0.96], ["Al", 0.98, -14.81, 0.98], ["Al", 0.98, -12.84, 2.96], ["Al", 2.95, -14.83, 2.95], ["Al", 2.96, -12.82, 0.96], ["Al", 4.96, -10.89, 0.95], ["Al", -6.89, -16.8, -1.01], ["Al", -4.92, -18.79, -1.03], ["Al", -4.93, -16.77, -2.98], ["Al", -6.93, -10.82, -2.93], ["Al", -6.93, -8.86, -0.95], ["Al", -4.95, -10.84, -0.96], ["Al", -4.95, -8.86, -2.93], ["Al", -2.96, -6.94, -2.97], ["Al", -2.97, -4.96, -0.99], ["Al", -0.98, -6.95, -1.02], ["Al", -0.98, -4.97, -2.97], ["Al", 1.0, -3.0, -2.97], ["Al", -10.84, -8.91, -4.94], ["Al", -8.85, -10.86, -4.95], ["Al", -8.84, -8.91, -6.92], ["Al", -6.91, -14.81, 0.97], ["Al", 1.0, -20.77, -12.84], ["Al", -4.95, -14.81, 2.96], ["Al", -4.94, -12.84, 0.96], ["Al", -2.95, -10.85, 0.97], ["Al", 4.97, -16.79, -12.84], ["Al", -1.0, -10.84, 2.98], ["Al", -0.98, -8.89, 0.97], ["Al", 0.99, -6.92, 0.98], ["Al", 8.89, -12.83, -12.85], ["Al", -8.87, -14.81, -1.0], ["Al", -8.86, -12.82, -2.97], ["Al", 4.96, -22.71, -10.86], ["Al", 4.95, -20.77, -8.86], ["Al", 2.97, -10.89, -16.77], ["Al", -0.99, -12.83, 4.97], ["Al", 0.96, -10.88, 4.94], ["Al", 8.86, -16.83, -8.89], ["Al", 10.84, -18.79, -8.9], ["Al", 2.96, -8.92, 4.92], ["Al", -2.95, -14.82, -18.78], ["Al", 1.01, -24.66, -8.91], ["Al", -1.0, -14.8, -16.79], ["Al", 2.95, -24.67, -10.89], ["Ca", 3.83, -11.86, -11.85], ["Ca", 6.01, -9.79, -9.95], ["Ca", -1.97, -13.81, -13.93], ["Ca", 5.83, -13.91, -6.05], ["Ca", -3.92, -19.76, -11.86], ["Ca", -1.97, -17.75, -9.89], ["Ca", 0.1, -15.71, -11.79], ["Ca", 4.03, -19.81, -4.08], ["Ca", 5.91, -17.78, -1.98], ["Ca", 7.9, -15.77, -3.97], ["Ca", -2.06, -21.59, -5.85], ["Ca", 0.01, -19.76, -7.92], ["Ca", 2.07, -17.66, -6.03], ["Ca", 0.08, -11.87, -7.87], ["Ca", 3.98, -7.89, -7.77], ["Ca", -4.04, -11.91, -11.76], ["Ca", -1.95, -9.87, -9.89], ["Ca", -0.08, -15.73, -4.06], ["Ca", 1.96, -13.82, -2.01], ["Ca", 3.86, -11.75, -4.08], ["Ca", -5.83, -17.83, -5.89], ["Ca", -3.92, -15.65, -7.92], ["Ca", 4.01, -15.7, 0.04], ["Ca", -2.05, -17.85, -2.09], ["Ca", 0.09, -8.01, -4.05], ["Ca", 1.99, -5.93, -2.0], ["Ca", -7.86, -11.84, -8.02], ["Ca", -5.82, -9.95, -5.83], ["Ca", -3.94, -7.88, -7.91], ["Ca", -1.94, -5.93, -5.94], ["Ca", -0.02, -11.85, 0.0], ["Ca", 1.98, -9.88, 1.96], ["Ca", -7.87, -15.79, -3.95], ["Ca", -5.83, -13.73, -2.08], ["Ca", -2.06, -9.96, -2.08], ["Ca", -0.02, -15.81, 3.94], ["Ca", 1.98, -13.83, 5.91], ["Ca", 4.02, -11.94, 3.84], ["Ca", -5.93, -17.79, 1.95], ["Ca", -3.94, -15.79, -0.02], ["Ca", -2.05, -13.74, 2.06], ["Ca", -3.96, -7.91, 0.01], ["Ca", 5.93, -13.83, -13.84], ["Ca", 0.01, -3.96, 0.01], ["Ca", -2.07, -17.69, -17.69], ["Ca", -7.89, -7.89, -3.93], ["Ca", -6.0, -5.84, -1.87], ["Ca", 5.8, -17.79, -9.89], ["Ca", 7.9, -15.82, -11.86], ["Ca", -1.96, -21.75, -13.84], ["Ca", -7.89, -11.83, 0.0], ["Ca", 2.09, -17.86, -13.72], ["Ca", 7.82, -19.83, -7.83], ["Ca", 9.96, -17.88, -5.83], ["Ca", 0.01, -23.71, -11.85], ["Ca", 2.11, -21.71, -9.9]]}, "notes_on_the_results": {"doubts": ["The perfect crystal should give zero, but gives 2.1 µΩ·cm in PBEsol and 2.2 µΩ·cm in LDA, as the fit can take low transitions between a crystal's own bands for scattering. This value may be too high by about as much."]}, "run_times": ["relaxations with the learned potential PET-MAD, and not DFT, 4 runs (192 to 204 atoms): 26 to 30 s each on 4 vCPUs (AMD EPYC, Intel Xeon).", "PBEsol relaxation, in VASP, 4 runs (192 to 204 atoms): 811 to 2,738 s each on 32 vCPUs (AMD EPYC).", "r²SCAN single point with optical matrix elements, in VASP, 6 runs (192 to 204 atoms): 2,422 to 3,198 s each on 32 vCPUs (AMD EPYC, Intel Xeon).", "PBEsol single point with optical matrix elements, in VASP, 6 runs (192 to 204 atoms): 1,094 to 2,871 s each on 32 vCPUs (AMD EPYC, Intel Xeon).", "LDA single point with optical matrix elements, in VASP, 6 runs (192 to 204 atoms): 1,117 to 2,556 s each on 32 vCPUs (AMD EPYC, Intel Xeon)."]}